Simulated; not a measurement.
{"property": "the formation energy and dipole of a step, from a vicinal face", "crystal": "fcc Cu", "terrace": "(110)", "step": "the step along [001]", "vicinal_face": "(320)", "PBEsol_sizes_ang": {"terraces' width": 6.31, "step's period": 3.57, "step's height": 1.26}, "series": ["The step along [001] on Cu(110), by the terraces' width", "The step along [001] between (110) terraces, on the (320) faces of fcc crystals, by the crystal"], "method": "Plane-wave PAW DFT in VASP 6.6.1, in r²SCAN+rVV10, PBEsol, RPBE and LDA, with the dataset Cu (made for PBE), a cutoff of 400 eV and 0.3 eV of first-order Methfessel–Paxton smearing, from which the energies are extrapolated to none. In rVV10, b is 11.95. PBEsol relaxed the atoms, keeping their symmetry, until no force passed 0.005 eV/Å, with rough real-space projectors and 32 k-points in the whole zone. Each method's energy is a single point on that structure, stretched to the method's own bulk lattice, on 171 k-points in PBEsol and as dense a mesh in the others. Each slab's energy includes a small correction for the truncation of its Ewald sum. The runs have no spin. There is no spin–orbit, zero-point or thermal term. No reconstruction was tried, though some real faces and edges have one.", "definitions": "A vicinal face is a regular staircase of terraces and steps, each one layer high. The step's energy is the face's energy less that of its terraces, for each period or length of step, so it includes the steps' interaction at this spacing. The terraces' part is read from a straight line through the energies of relaxed flat slabs of 6 to 21 layers, whose single points have 1188 k-points, at as many Cu atoms for the area projected on the terrace. That fit, and the mean that gives the terrace's work function, weight the thicker slabs more. The dipole is the fall in the work function from the flat terrace's, times the face's area for each period of step and the vacuum's permittivity, and is positive with its positive end outward. Each slab was cut from the bulk crystal with a centre of inversion, so that its two faces are alike, and no atom is held. Lengths are in Å, and atoms are listed from the outermost in. Neighbours are those within 3.03 Å as cut. An atom's move and the mean change in its distances to them are from the slab as cut. Its d centre is the mean energy of its filled d states, relative to the Fermi level.", "known_errors": "This method missed our check against 13 measured step energies, some of which are free energies at high temperature. r²SCAN+rVV10's median error was 17% (PBEsol 11%, LDA 14%, RPBE 41%), within our mark of 20%, but only 61% of clearly different pairs came in the right order, where we asked for 80%. Its eight values on Cu, Ag, Pt and Pb were all within 20%, and two on TiN(100) within 31%. On Nb(110) it was five times the measured value, whose surface probably held oxygen. Its dipoles were 28% under the measured one on Cu(111), and 76% under on Pt(111). In PBEsol tests, steps' energies on Cu(111), Cu(100), Ru(0001), Mo(110) and Ir(111) stayed within ±1.5% in slabs 16 to 24 Å thick. Al's were up to 17% higher at 18 Å than at 24 Å with a denser k-mesh and wider smearing, and their dipoles were up to 3.5 times as large, or of the other sign. From 24 to 36 Å, four of Al's then stayed within ±3%, though their dipoles still moved by 10 to 28%. One on Ir(110) varied by ±9% from 18 to 30 Å, one on Pb(100) by ±10% from 18 to 24 Å, and one on Pb(111) by ±13% from 18 to 36 Å. On wide terraces of Cu and Ag, a k-mesh 1.7 times as dense each way moved them by 1 to 3%. Relaxing in each method moved those on Cu, Ru, Mo and TiN(100) by at most 0.5%. None of 13 steps found a lower structure when shaken in a cell twice as long.", "step_energy_meV_per_period": {"r²SCAN+rVV10": 171, "PBEsol": 163, "RPBE": 123, "LDA": 175}, "step_energy_meV_per_ang": {"r²SCAN+rVV10": 48.0, "PBEsol": 45.6, "RPBE": 33.6, "LDA": 49.5}, "agreement": "The methods agree on its sign, and their range is 32% of their mean.", "changes_in_PBEsol's_energy_per_period_in_numerical_checks": {"a slab about 13 Å thick in place of 18": "-2 meV (1%)", "a k-mesh about 1.25 times as coarse each way": "-3 meV (2%)", "the two flat slabs of the nearest thicknesses in place of the line through all": "-1 meV (1%)"}, "vicinal_face's_surface_energy_J_per_m2": {"r²SCAN+rVV10": 2.168, "PBEsol": 1.966, "RPBE": 1.356, "LDA": 2.16}, "vicinal_face's_work_function_eV": {"r²SCAN+rVV10": 4.41, "PBEsol": 4.44, "RPBE": 4.14, "LDA": 4.7}, "step_dipole_debye_per_period": {"r²SCAN+rVV10": 0.033, "PBEsol": 0.033, "RPBE": 0.032, "LDA": 0.032}, "change_in_PBEsol's_dipole_on_the_thinner_slab": "-0.021 debye (63%)", "in_PBEsol": {"missing_neighbours_per_period_beyond_the_terraces'": 1.0, "estimate_from_the_terrace's_energy_and_square_roots_of_neighbour_counts_meV_per_period": 195, "fall_in_the_step's_energy_by_relaxation_meV_per_period": 12, "slab": {"face": "(320)", "atoms": {"Cu": 36}, "thickness_in_the_terrace's_layers": 14.4, "cell_ang": [[3.57, 0.0, 0.0], [1.785, 6.435, 0.0], [0.0, 0.0, 29.3]], "upper_face's_atoms_that_lack_neighbours": ["Cu at 3.57 4.71 23.17; 6 neighbours; moved by +0.00 +0.01 -0.14; bonds -2.6%; d centre -2.29 eV", "Cu at 3.57 2.24 22.74; 7 neighbours; moved by +0.00 +0.01 -0.08; bonds -1.8%; d centre -2.38 eV", "Cu at 1.78 6.20 22.31; 9 neighbours; moved by +0.00 +0.01 -0.01; bonds -0.8%; d centre -2.59 eV", "Cu at 1.78 3.71 21.86; 11 neighbours; moved by +0.00 +0.00 +0.03; bonds -0.5%; d centre -2.83 eV", "Cu at 1.78 1.23 21.38; 11 neighbours; moved by +0.00 -0.01 +0.05; bonds -0.2%; d centre -2.82 eV"]}}, "terrace's_surface_energy_J_per_m2": {"r²SCAN+rVV10": 2.089, "PBEsol": 1.889, "RPBE": 1.301, "LDA": 2.076}, "terrace's_work_function_eV": {"r²SCAN+rVV10": 4.46, "PBEsol": 4.49, "RPBE": 4.19, "LDA": 4.75}, "bulk_lattices_ang": {"r²SCAN+rVV10": {"a": 3.571}, "PBEsol": {"a": 3.57}, "RPBE": {"a": 3.677}, "LDA": {"a": 3.528}}, "doubts": ["Some of these results are doubtful; see the notes after them."], "notes_on_the_results": {"doubts": ["The thinner slab moves PBEsol's dipole of 0.033 debye by 0.021, so the dipoles are only rough."]}, "run_times": ["r²SCAN+rVV10 fit of a bulk lattice, in VASP (1 atoms): 269 s on 16 vCPUs (AMD EPYC).", "PBEsol fit of a bulk lattice, in VASP (1 atoms): 50 s on 16 vCPUs (AMD EPYC).", "RPBE fit of a bulk lattice, in VASP (1 atoms): 55 s on 16 vCPUs (AMD EPYC).", "LDA fit of a bulk lattice, in VASP (1 atoms): 34 s on 16 vCPUs (AMD EPYC).", "PBEsol relaxation of a slab, in VASP (36 atoms): 472 s on 32 vCPUs (AMD EPYC).", "r²SCAN+rVV10 single point of a slab, in VASP (36 atoms): 7,380 s on 32 vCPUs (Intel Xeon).", "PBEsol relaxation of a slab, in VASP, 17 runs (6 to 26 atoms): 163 to 4,644 s each on 16 vCPUs (AMD EPYC, Intel Xeon).", "r²SCAN+rVV10 single point of a slab, in VASP, 16 runs (6 to 21 atoms): 449 to 6,223 s each on 16 vCPUs (AMD EPYC, Intel Xeon).", "PBEsol single point of a slab, in VASP, 2 runs (36 atoms): 457 to 852 s each on 32 vCPUs (AMD EPYC).", "PBEsol single point of a slab, in VASP, 17 runs (6 to 26 atoms): 169 to 3,478 s each on 16 vCPUs (AMD EPYC, Intel Xeon).", "RPBE single point of a slab, in VASP (36 atoms): 922 s on 32 vCPUs (AMD EPYC).", "RPBE single point of a slab, in VASP, 16 runs (6 to 21 atoms): 142 to 3,280 s each on 16 vCPUs (AMD EPYC, Intel Xeon).", "LDA single point of a slab, in VASP (36 atoms): 547 s on 32 vCPUs (Intel Xeon).", "LDA single point of a slab, in VASP, 16 runs (6 to 21 atoms): 107 to 4,640 s each on 16 vCPUs (AMD EPYC, Intel Xeon)."]}